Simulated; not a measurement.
{"formula": "BaGeS3", "space_group": "P2_1/c", "property": "band gap", "method": {"name": "HSE06, without phonons or spin–orbit coupling, but for the values that name the coupling", "program": "dft", "known_error": "In our tests on 150 semiconductors to which it gave 1 to 4 eV, HSE06 missed the measured gap by 0.3 eV on average, and was up to about 1 eV too narrow in ionic ones."}, "notes": ["The remaining notes are on the crystal's structure and ground state.", "A crystal with this formula and space group has been made, but this one began from another, predicted structure, and needn't have the same arrangement of atoms."], "structure": {"cell": {"a": 7.46, "b": 10.92, "c": 6.703, "beta": 105.8}, "sites": [["Ba", "4e", 0.1849, 0.0826, 0.3262], ["Ge", "4e", 0.301, 0.694, 0.4599], ["S", "4e", 0.0585, 0.6866, 0.8859], ["S", "4e", 0.2358, 0.5042, 0.3892], ["S", "4e", 0.4962, 0.7209, 0.7889]], "relaxed_in": "r²SCAN+rVV10", "starting_structure": "a calculated one from the Open Quantum Materials Database"}, "values": {"band_gap_eV": 2.62, "gap_type": "direct", "valence_top_at": "Γ", "conduction_bottom_at": "Γ", "least_direct_gap_eV": 2.62, "band_gap_with_spin_orbit_eV": 2.61}, "ground_state": {"method": "r²SCAN+rVV10", "program": "dft", "energy_above_hull_meV_per_atom": 34, "band_gap_eV": 1.94, "magnetic_order": "none"}, "notes_on_the_results": {"notes": ["The gap with spin–orbit coupling is HSE06's, less the 0.01 eV that the coupling takes from the gap in r²SCAN on this structure.", "The remaining notes are on the crystal's structure and ground state.", "The crystal lies 34 meV per atom above another structure of this formula, one from the Materials Project in space group P2_1/c too but with its atoms arranged differently."]}, "run_times": {"this_property": ["HSE06 single point with band energies (20 atoms, 24 k-points, bands at 2 k-points): 29 s on 32 vCPUs (AMD EPYC).", "r²SCAN single point (20 atoms, 20 k-points): 16 s on 4 vCPUs (AMD EPYC).", "r²SCAN single point (20 atoms, 90 k-points): 15 s on 16 vCPUs (AMD EPYC).", "r²SCAN single point with band energies (20 atoms, 20 k-points, bands at 69 k-points): 17 s on 16 vCPUs (AMD EPYC).", "r²SCAN single point with band energies (20 atoms, 20 k-points, bands at 5 k-points): 19 s on 4 vCPUs (AMD EPYC).", "r²SCAN+SOC single point with band energies (20 atoms, 20 k-points, with a search for the band edges over many further k-points): 23 s on 16 vCPUs (AMD EPYC).", "Together these used 32 vCPU-minutes.", "Of these, the runs added for a study of the band edges with spin–orbit coupling (methods run: r²SCAN, r²SCAN+SOC) used 17 vCPU-minutes.", "A calculation may also rest on runs that weren't added for it."]}}